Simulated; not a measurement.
{"formula": "Zr(Se2O5)(SeO4)", "space_group": "Cc", "property": "electric field gradients and quadrupole couplings", "method": {"name": "r²SCAN", "program": "dft", "known_error": "In our tests on 74 crystals, 83 quadrupole couplings of various elements lay typically 10% from the measured ones, and within 25% four times in five, though small ones can be far off."}, "notes": ["The gradients are for atoms at rest. Vzz is the tensor's principal value of largest size. A coupling is the size of eQVzz/h, for the isotope's tabulated quadrupole moment Q (Stone, IAEA, INDC(NDS)-0833, 2021). A site's number counts its element's sites in the structure's order.", "The remaining notes are on the crystal's structure and ground state.", "The gap in r²SCAN is typically 20 to 30% too narrow, by our tests."], "values": {"sites": {"Zr": {"Vzz_1e21_V_per_m2": 4.02, "asymmetry": 0.72, "isotope": "91Zr", "quadrupole_coupling_size_MHz": 17.1, "highest_NQR_line_MHz": 4.74}, "Se1": {"Vzz_1e21_V_per_m2": -9.3, "asymmetry": 0.36}, "Se2": {"Vzz_1e21_V_per_m2": -33.4, "asymmetry": 0.19}, "Se3": {"Vzz_1e21_V_per_m2": -35.8, "asymmetry": 0.24}, "O1": {"Vzz_1e21_V_per_m2": 16.2, "asymmetry": 0.18, "Vzz_axis": "towards a neighbouring Se", "isotope": "17O", "quadrupole_coupling_size_MHz": 10.0, "highest_NQR_line_MHz": 2.98}, "O2": {"Vzz_1e21_V_per_m2": 16.5, "asymmetry": 0.18, "Vzz_axis": "towards a neighbouring Se", "isotope": "17O", "quadrupole_coupling_size_MHz": 10.2, "highest_NQR_line_MHz": 3.05}, "O3": {"Vzz_1e21_V_per_m2": 13.5, "asymmetry": 0.2, "Vzz_axis": "towards a neighbouring Se", "isotope": "17O", "quadrupole_coupling_size_MHz": 8.34, "highest_NQR_line_MHz": 2.48}, "O4": {"Vzz_1e21_V_per_m2": 17.8, "asymmetry": 0.1, "Vzz_axis": "towards a neighbouring Se", "isotope": "17O", "quadrupole_coupling_size_MHz": 11.0, "highest_NQR_line_MHz": 3.3}, "O5": {"Vzz_1e21_V_per_m2": 15.8, "asymmetry": 0.74, "Vzz_axis": "at 25° to its shortest bond (to Se)", "isotope": "17O", "quadrupole_coupling_size_MHz": 9.8, "highest_NQR_line_MHz": 2.7}, "O6": {"Vzz_1e21_V_per_m2": 13.4, "asymmetry": 0.09, "Vzz_axis": "towards a neighbouring Se", "isotope": "17O", "quadrupole_coupling_size_MHz": 8.27, "highest_NQR_line_MHz": 2.48}, "O7": {"Vzz_1e21_V_per_m2": 14.0, "asymmetry": 0.12, "Vzz_axis": "towards a neighbouring Se", "isotope": "17O", "quadrupole_coupling_size_MHz": 8.67, "highest_NQR_line_MHz": 2.59}, "O8": {"Vzz_1e21_V_per_m2": 18.3, "asymmetry": 0.07, "Vzz_axis": "towards a neighbouring Se", "isotope": "17O", "quadrupole_coupling_size_MHz": 11.4, "highest_NQR_line_MHz": 3.4}, "O9": {"Vzz_1e21_V_per_m2": 13.4, "asymmetry": 0.14, "Vzz_axis": "towards a neighbouring Se", "isotope": "17O", "quadrupole_coupling_size_MHz": 8.27, "highest_NQR_line_MHz": 2.47}}}, "structure": {"cell": {"a": 14.005, "b": 7.192, "c": 9.847, "beta": 123.63}, "sites": [["Zr", "4a", 0, 0.1947, 0], ["Se", "4a", 0.066, 0.3986, 0.7338], ["Se", "4a", 0.2775, 0.0354, 0.7988], ["Se", "4a", 0.325, 0.4135, 0.6572], ["O", "4a", 0.0509, 0.3717, 0.1999], ["O", "4a", 0.0808, 0.3605, 0.913], ["O", "4a", 0.1483, 0.0429, 0.1435], ["O", "4a", 0.1897, 0.3477, 0.7655], ["O", "4a", 0.3239, 0.1631, 0.6848], ["O", "4a", 0.359, 0.1488, 0.323], ["O", "4a", 0.379, 0.3971, 0.5442], ["O", "4a", 0.4563, 0.2101, 0.0881], ["O", "4a", 0.4438, 0.4769, 0.8362]], "relaxed_in": "r²SCAN", "starting_structure": "a calculated one from the Alexandria database"}, "ground_state": {"method": "r²SCAN", "program": "dft", "energy_above_hull_meV_per_atom": 39, "magnetic_order": "none"}, "notes_on_the_results": {"notes": ["By Löwdin's projections, O2's p orbital along the axis of Vzz holds 1.40 electrons, and the two across it 1.80 each on average; O4's p orbital along the axis of Vzz holds 1.37 electrons, and the two across it 1.81 each on average; O8's p orbital along the axis of Vzz holds 1.35 electrons, and the two across it 1.79 each on average. These counts move charge from anions to cations, so they compare only between sites with like neighbours, and to about 0.03 electron. In our tests such counts followed large changes of a gradient, but not always those of about 10%."]}, "run_times": {"this_property": ["r²SCAN single point with electric field gradients (26 atoms, 108 k-points): 22 s on 16 vCPUs (AMD EPYC).", "r²SCAN single point (26 atoms, 108 k-points): 28 s on 16 vCPUs (AMD EPYC).", "Together these used 13 vCPU-minutes."]}}